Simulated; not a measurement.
{"formula": "Ga5As3Se3", "space_group": "Pmm2", "property": "point defect", "of": {"defect": "Se on Ga's site", "site": ["Ga", "2h", 0.5, 0.1695, 0.5033]}, "method": {"name": "HSE06 supercell at one k-point, with the atoms held where r²SCAN+rVV10 left them after a search in PBEsol, and corrected for its size", "program": "VASP 6.6.1, with our DFT code for the band gap and the permittivities, and pydefect 0.10.1 for the correction"}, "notes": ["Charges from +3 to −3 were calculated, in a supercell of 55 atoms whose images lie 9.7 Å apart. There, at one mean-value k-point, away from Γ, VASP relaxed 31 defect structures with PBEsol, and then, with r²SCAN+rVV10, the best at each charge that the defect held. A relaxation stops, often at its first step in the second functional, once it is predicted to gain under 4 meV more in the first or 8 meV in the second, and that gain is counted. One that runs out of steps may have up to 50 meV left. The size correction (after Kumagai and Oba) uses a static permittivity of 11.1 to 12.8 by axis. Of three sites it is on the one that is lowest at a charge of +3, by 0.48 and 0.52 eV in PBEsol. Its other charges were started only there, and on another site its levels may differ.", "Only the nearest neighbours are listed, so longer bonds may be left out."], "caution": "Some of these results are doubtful; see the notes after them.", "structure": {"cell": {"a": 3.932, "b": 11.768, "c": 5.62}, "sites": [["Ga", "1a", 0, 0, 0], ["Ga", "2g", 0, 0.3419, 0.0079], ["Ga", "2h", 0.5, 0.1695, 0.5033], ["As", "1c", 0.5, 0, 0.2541], ["As", "2g", 0, 0.1718, 0.7573], ["Se", "1b", 0, 0.5, 0.7553], ["Se", "2h", 0.5, 0.3454, 0.2768]], "relaxed_in": "r²SCAN+rVV10", "starting_structure": "a calculated one, made by putting other elements into a structure from the Materials Project or the Crystallography Open Database and relaxing it with the learned potential PET-OMat"}, "values": {"host_band_gap_eV": 1.47, "stable_charges": [3, 1, 0, -1], "further_charges_may_be_stable": true, "transition_levels": [{"charges": "+3/+1", "above_valence_band_eV": 0.11, "below_conduction_band_eV": 1.36}, {"charges": "+1/0", "above_valence_band_eV": 0.55, "below_conduction_band_eV": 0.92}, {"charges": "0/-1", "above_valence_band_eV": 0.61, "below_conduction_band_eV": 0.86}]}, "ground_state": {"method": "r²SCAN+rVV10", "program": "our DFT code", "energy_above_hull_meV_per_atom": 7, "magnetic_order": "none"}, "notes_on_the_results": {"notes": ["VASP then ran HSE06 on seven of the defect's structures and on the perfect cell, with the atoms held. Those are the states that were stable in r²SCAN or might become so, and the hybrid hasn't tested any other charge. The valence-band top is the perfect cell's highest level, moved by r²SCAN's step from its k-point to the true top, and the gap of 1.5 eV is HSE06's by our DFT code.", "As the Fermi level rises through the gap, the defect's charge goes from +3 to +1, then 0, then −1. (+3/+1) lies 0.11 eV above the valence-band top and 1.36 eV below the conduction-band bottom. It takes more than one electron at once, and there the charge +2 lies at most 0.11 eV higher (which is what a free hole adds to the charge of +1), so the size of any negative U isn't known. (+1/0) lies 0.55 eV above the valence-band top and 0.92 eV below the conduction-band bottom. (0/−1) lies 0.61 eV above the valence-band top and 0.86 eV below the conduction-band bottom.", "Counting from the valence-band top, the study from r²SCAN+rVV10's energies, in the same gap, has (+1/0) at 0.46 eV; (0/−1) at 0.57 eV.", "At a charge of +3, it has 3 As at 2.50 to 2.54 Å and 1 Se at 3.01 Å, where Ga had 3 As at 2.43 Å and 1 Se at 2.43 Å, and one Se atom has moved 0.9 Å off its site, and two Se have formed a bond of 2.50 Å. At a charge of +1, it has 3 As at 2.52 to 2.59 Å and 1 Se at 2.86 Å, where Ga had 3 As at 2.43 Å and 1 Se at 2.43 Å. At a charge of 0, with one unpaired electron and 77% of the atoms' spin on one As and one Se, it has 3 As at 2.48 to 2.95 Å and 1 Se at 2.79 Å, where Ga had 3 As at 2.43 Å and 1 Se at 2.43 Å, and lies 0.5 Å off the site. At a charge of −1, it has 2 As at 2.44 Å and 1 Se at 2.83 Å, where Ga had 3 As at 2.43 Å and 1 Se at 2.43 Å (of which 1 As is now 3.24 Å away), and lies 1.0 Å off the site.", "That near the valence-band top, and at so high a charge, (+3/+1) may not lie in the gap at all, given the error of the correction for the cell's size.", "The charge 0 is stable by only 0.03 eV, which is within this method's error, so it may not be stable at all.", "The remaining notes are on the crystal's structure and ground state.", "At its size, the gap in r²SCAN+rVV10 is typically 20 to 40% too narrow, by our tests, and can be under half the real one."], "on_the_method": {"known_error": "This sort of defect wasn't checked systematically, but donors' levels deeper than 0.1 eV were 0.3 eV from measured ones on average, and anion vacancies' 0.5 eV."}}, "run_times": {"this_property": ["Our DFT code, r²SCAN single point, 2 runs (11 atoms): 19 s (32 k-points) and 36 s (140 k-points) on 4 vCPUs (AMD EPYC).", "Our DFT code, r²SCAN single point with band energies (11 atoms, 100 k-points, bands at 118 k-points): 21 s on 16 vCPUs (AMD EPYC).", "Our DFT code, r²SCAN single point with band energies (11 atoms, 100 k-points, bands at 26 k-points): 25 s on 4 vCPUs (AMD EPYC).", "Our DFT code, HSE06 single point with band energies (11 atoms, 64 k-points, bands at 1 k-point): 3.2 min on 16 vCPUs (Intel Xeon).", "Our DFT code, r²SCAN single point with band energies (11 atoms, 72 k-points, bands at 4 k-points): 24 s on 4 vCPUs (Intel Xeon).", "Our DFT code, r²SCAN DFPT Γ-point phonons, permittivity and Born charges with their ground state (11 atoms, 100 k-points, further k-points of its own for the field's response): 3.0 min on 16 vCPUs (Intel Xeon).", "pydefect, finite-size charge corrections, 43 runs: 1 to 3 s each on 4 vCPUs, summing to 77 s.", "Its runs, timed or not, include those on the perfect crystal, and the semilocal search for the defect's structures."]}}